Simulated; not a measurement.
{"series": "Permittivity and gap: rock-salt MgO, as a (001) film under biaxial strain", "what_changes": "the strain", "about": "These values are gathered from the members' own records, and the series may have further members that aren't given here. A pair of members is compared in the methods that have both. The methods disagree on it if two put it in opposite orders, each by more than any stated margin, and it's otherwise too close to tell if one is within that margin. Signs are counted likewise. A percentage is null where the mean size is within the margin. Agreement between methods doesn't show that they're right.", "quantities": [{"quantity": "1000 over the static permittivity normal to the film", "methods_and_checks": ["DFT in VASP at 0 K, in small ordered cells, from structures that the learned potential PET-MAD proposed. Each functional has its own relaxations. Of the checks against measurements that bear on such cells, r²SCAN+rVV10 passed 2 and missed 1, as the members' records say. Measured films of about Mg₁₃Be₃O₁₆ have a permittivity of 18 (Lee and others), nearly twice MgO's, which this method misses: r²SCAN+rVV10 gives about 9.6, against MgO's 9.5."], "members": [{"member": "−2%", "r²SCAN+rVV10": 85.7, "PBEsol": 78.6, "LDA": 85.7}, {"member": "−1%", "r²SCAN+rVV10": 96.3, "PBEsol": 89.1, "LDA": 96.3}, {"member": "0%", "r²SCAN+rVV10": 105.9, "PBEsol": 99.0, "LDA": 106.2}, {"member": "+1%", "r²SCAN+rVV10": 115.2, "PBEsol": 108.3, "LDA": 115.6}, {"member": "+2%", "r²SCAN+rVV10": 123.7, "PBEsol": 117.0, "LDA": 124.3}], "agreement": {"margin": 0.9, "all methods": {"on_each_member's_sign": {"agree": 5, "disagree": 0}, "on_each_pair's_order": {"agree": 10, "disagree": 0}}, "PBEsol against r²SCAN+rVV10": {"on_each_member's_sign": {"agree": 5, "disagree": 0}, "on_each_pair's_order": {"agree": 10, "disagree": 0}, "mean_difference": -6.96, "mean_absolute_difference_as_percent_of_the_mean_size": 6.6, "mean_absolute_difference_in_changes_between_members_as_percent_of_their_mean_size": 1.3}, "LDA against r²SCAN+rVV10": {"on_each_member's_sign": {"agree": 5, "disagree": 0}, "on_each_pair's_order": {"agree": 10, "disagree": 0}, "mean_difference": 0.26, "mean_absolute_difference_as_percent_of_the_mean_size": 0.2, "mean_absolute_difference_in_changes_between_members_as_percent_of_their_mean_size": 1.7}}}, {"quantity": "1000 over the mean static permittivity", "methods_and_checks": ["DFT in VASP at 0 K, in small ordered cells, from structures that the learned potential PET-MAD proposed. Each functional has its own relaxations. Of the checks against measurements that bear on such cells, r²SCAN+rVV10 passed 2 and missed 1, as the members' records say. Measured films of about Mg₁₃Be₃O₁₆ have a permittivity of 18 (Lee and others), nearly twice MgO's, which this method misses: r²SCAN+rVV10 gives about 9.6, against MgO's 9.5."], "members": [{"member": "−2%", "r²SCAN+rVV10": 110.2, "PBEsol": 102.8, "LDA": 110.4}, {"member": "−1%", "r²SCAN+rVV10": 109.4, "PBEsol": 102.1, "LDA": 109.5}, {"member": "0%", "r²SCAN+rVV10": 105.8, "PBEsol": 99.0, "LDA": 106.2}, {"member": "+1%", "r²SCAN+rVV10": 100.7, "PBEsol": 93.8, "LDA": 100.9}, {"member": "+2%", "r²SCAN+rVV10": 93.5, "PBEsol": 86.9, "LDA": 93.8}], "agreement": {"margin": 0.8, "all methods": {"on_each_member's_sign": {"agree": 5, "disagree": 0}, "on_each_pair's_order": {"agree": 9, "disagree": 0, "too_close_to_tell": 1}}, "PBEsol against r²SCAN+rVV10": {"on_each_member's_sign": {"agree": 5, "disagree": 0}, "on_each_pair's_order": {"agree": 9, "disagree": 0, "too_close_to_tell": 1}, "mean_difference": -7.0, "mean_absolute_difference_as_percent_of_the_mean_size": 6.7, "mean_absolute_difference_in_changes_between_members_as_percent_of_their_mean_size": 5.0}, "LDA against r²SCAN+rVV10": {"on_each_member's_sign": {"agree": 5, "disagree": 0}, "on_each_pair's_order": {"agree": 9, "disagree": 0, "too_close_to_tell": 1}, "mean_difference": 0.24, "mean_absolute_difference_as_percent_of_the_mean_size": 0.2, "mean_absolute_difference_in_changes_between_members_as_percent_of_their_mean_size": 1.7}}}, {"quantity": "the permittivity between fields of ±1 MV/cm normal to the film", "methods_and_checks": ["DFT in VASP at 0 K, in small ordered cells, from structures that the learned potential PET-MAD proposed. Each functional has its own relaxations. For such cells it has no check against measurements."], "members": [{"member": "−2%", "r²SCAN+rVV10": 11.7, "PBEsol": 12.7, "LDA": 11.7}, {"member": "−1%", "r²SCAN+rVV10": 10.3, "PBEsol": 11.2, "LDA": 10.4}, {"member": "0%", "r²SCAN+rVV10": 9.41, "PBEsol": 10.1, "LDA": 9.43}, {"member": "+1%", "r²SCAN+rVV10": 8.69, "PBEsol": 9.23, "LDA": 8.63}, {"member": "+2%", "r²SCAN+rVV10": 8.1, "PBEsol": 8.54, "LDA": 8.05}], "agreement": {"margin": 0.4, "all methods": {"on_each_member's_sign": {"agree": 5, "disagree": 0}, "on_each_pair's_order": {"agree": 10, "disagree": 0}}, "PBEsol against r²SCAN+rVV10": {"on_each_member's_sign": {"agree": 5, "disagree": 0}, "on_each_pair's_order": {"agree": 10, "disagree": 0}, "mean_difference": 0.714, "mean_absolute_difference_as_percent_of_the_mean_size": 7.4, "mean_absolute_difference_in_changes_between_members_as_percent_of_their_mean_size": 16.8}, "LDA against r²SCAN+rVV10": {"on_each_member's_sign": {"agree": 5, "disagree": 0}, "on_each_pair's_order": {"agree": 10, "disagree": 0}, "mean_difference": 0.002, "mean_absolute_difference_as_percent_of_the_mean_size": 0.5, "mean_absolute_difference_in_changes_between_members_as_percent_of_their_mean_size": 4.4}}}, {"quantity": "the gap, in eV", "methods_and_checks": ["DFT in VASP at 0 K, in small ordered cells, from structures that the learned potential PET-MAD proposed. Each functional has its own relaxations, but for the hybrids and any G₀W₀, which are on the r²SCAN+rVV10 structures. Of the checks against measurements that bear on such cells, HSE06 passed 1 and missed none, as the members' records say."], "members": [{"member": "−2%", "r²SCAN+rVV10": 5.99, "PBEsol": 4.87, "LDA": 5.29, "HSE06": 6.91, "dielectric-dependent hybrid": 8.39, "G₀W₀": 8.08}, {"member": "−1%", "r²SCAN+rVV10": 5.87, "PBEsol": 4.76, "LDA": 5.17, "HSE06": 6.79, "dielectric-dependent hybrid": 8.25}, {"member": "0%", "r²SCAN+rVV10": 5.75, "PBEsol": 4.65, "LDA": 5.05, "HSE06": 6.66, "dielectric-dependent hybrid": 8.11, "G₀W₀": 7.8}, {"member": "+1%", "r²SCAN+rVV10": 5.59, "PBEsol": 4.5, "LDA": 4.89, "HSE06": 6.49, "dielectric-dependent hybrid": 7.91}, {"member": "+2%", "r²SCAN+rVV10": 5.43, "PBEsol": 4.35, "LDA": 4.73, "HSE06": 6.32, "dielectric-dependent hybrid": 7.72}], "agreement": {"margin": 0.02, "all methods": {"on_each_member's_sign": {"agree": 5, "disagree": 0}, "on_each_pair's_order": {"agree": 10, "disagree": 0}}, "PBEsol against r²SCAN+rVV10": {"on_each_member's_sign": {"agree": 5, "disagree": 0}, "on_each_pair's_order": {"agree": 10, "disagree": 0}, "mean_difference": -1.1, "mean_absolute_difference_as_percent_of_the_mean_size": 19.2, "mean_absolute_difference_in_changes_between_members_as_percent_of_their_mean_size": 7.1}, "LDA against r²SCAN+rVV10": {"on_each_member's_sign": {"agree": 5, "disagree": 0}, "on_each_pair's_order": {"agree": 10, "disagree": 0}, "mean_difference": -0.7, "mean_absolute_difference_as_percent_of_the_mean_size": 12.2, "mean_absolute_difference_in_changes_between_members_as_percent_of_their_mean_size": 0.0}, "HSE06 against r²SCAN+rVV10": {"on_each_member's_sign": {"agree": 5, "disagree": 0}, "on_each_pair's_order": {"agree": 10, "disagree": 0}, "mean_difference": 0.908, "mean_absolute_difference_as_percent_of_the_mean_size": 15.9, "mean_absolute_difference_in_changes_between_members_as_percent_of_their_mean_size": 5.7}, "dielectric-dependent hybrid against r²SCAN+rVV10": {"on_each_member's_sign": {"agree": 5, "disagree": 0}, "on_each_pair's_order": {"agree": 10, "disagree": 0}, "mean_difference": 2.35, "mean_absolute_difference_as_percent_of_the_mean_size": 41.0, "mean_absolute_difference_in_changes_between_members_as_percent_of_their_mean_size": 20.0}, "G₀W₀ against r²SCAN+rVV10": {"on_each_member's_sign": {"agree": 2, "disagree": 0}, "on_each_pair's_order": {"agree": 1, "disagree": 0}, "mean_difference": 2.07, "mean_absolute_difference_as_percent_of_the_mean_size": 35.3, "mean_absolute_difference_in_changes_between_members_as_percent_of_their_mean_size": 16.7}}}]}